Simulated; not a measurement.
{"material": "amorphous Sb₁₅Ge₁₁Te₇₄", "family": "selector and phase-change alloys", "design": {"base": "Te", "second": "Sb", "second_percent": 15, "third": "Ge", "third_percent": 11, "fourth": null, "fourth_percent": 0}, "nominal_atomic_percent": {"Ge": 11.0, "Sb": 15.0, "Te": 74.0}, "method": "One cell of this glass, which learned potentials quenched from the melt and DFT then relaxed. One cell's values scatter about the glass's. The melts were cooled under a load, which was chosen to bring six trial glasses near their measured densities. So fast a quench leaves more disorder than a real glass has, and the composition may really crystallise or unmix. VASP then calculated the cells in r²SCAN+rVV10 at one k-point, without spin. A cell counts as relaxed if no force is over 0.15 eV/Å. A learned potential proposes how the ions follow a strain or a field, and directions in which it slides are pinned. That can leave one cell's modulus a fifth too high. The moduli are Voigt's averages, an upper bound. Neighbours are counted within 0.4 Å of the sum of their covalent radii but not across four-membered rings, and their means are over the atoms. The mean bond length averages each kind of bond's median. The formation energy is from the elements' crystals and molecules, whose runs had their own cutoff and k-meshes, with no correction. The electrons' responses are plain r²SCAN's. The spectrum is of independent electrons on a finer mesh, with the empty bands raised by HSE06's shift. Tauc's line is fitted where α is 100,000 to 400,000 per cm. The index is at 1550 nm, from that spectrum alone. The index leaves out the defects' absorption, below the Tauc gap or under 0.25 eV in r²SCAN. A nearly gapless cell's index can be a fifth from the others'.", "check_against_measurements": {"summary": "Against measurements on chalcogenide films and glasses, this method's mean error, and its root-mean-square error in a change, were: density 3% low and 4% (32 cases, and 1 with no value); Young's modulus 14% low and 20% (32 cases); index 7% high and 11% (18 cases); dielectric constant κ 4% high and 24% (8 cases, and 2 with no value); Tauc gap 22% low and 29% (27 cases). Over amorphous materials of all sorts, they were 1% high and 2% for 50 bond lengths, and 1% high and 13% for 53 coordination numbers. Between like materials the Tauc gap did no better than predicting no change. There were too few cases to judge dielectric constant κ. No formation energy or thermal conductivity was compared.", "properties": {"density": {"bar": "met", "least_change_taken_as_resolved": "10%"}, "Young's modulus": {"bar": "missed, with an error in a change of 20%, against a bar of 13% and 44% for predicting no change", "least_change_taken_as_resolved": "22%"}, "refractive index": {"bar": "missed, with an error in a change of 11%, against a bar of 3.5% and 22% for predicting no change", "least_change_taken_as_resolved": "13%"}, "mean bond length": {"bar": "missed, with an error in a change of 2.7% among films, against a bar of 2% and 22% for predicting no change", "least_change_taken_as_resolved": "4%"}, "mean coordination number": {"bar": "missed, with an error in a change of 13% (15% among films), against a bar of 10% and 69% for predicting no change", "least_change_taken_as_resolved": "17%"}}, "failed": {"Tauc gap, between like materials": "an error in a change of 29%, against a bar of 9% and 24% for predicting no change"}}, "atoms_in_the_cell": {"Ge": 11, "Sb": 16, "Te": 76}, "density_g_per_cm3": 5.754, "youngs_modulus_gpa": 23.166, "mean_coordination": 2.583, "mean_bond_length_angstrom": 2.812, "formation_energy_ev_per_atom": 0.048, "bulk_modulus_gpa": 18.291, "shear_modulus_gpa": 8.986, "failures": [], "structure_from_the_learned_potential": {"cubic_cell_side_angstrom": 15.114, "positions_angstrom": {"Ge": [[0.606, 4.49, 14.701], [5.632, 0.52, 10.268], [8.231, 7.216, 8.522], [13.454, 8.532, 15.049], [5.925, 8.987, 10.903], [4.743, 12.222, 2.489], [0.554, 6.933, 11.552], [6.071, 6.253, 15.041], [15.026, 13.37, 4.083], [14.301, 1.337, 1.428], [5.946, 10.17, 14.71]], "Sb": [[7.683, 3.299, 8.141], [15.032, 12.978, 8.339], [10.317, 3.482, 2.326], [12.125, 0.432, 12.155], [8.937, 11.887, 7.681], [2.018, 5.971, 4.562], [0.608, 9.918, 1.839], [5.937, 6.276, 5.604], [2.718, 1.618, 8.793], [8.034, 1.889, 14.101], [1.769, 10.245, 10.656], [0.734, 9.787, 6.006], [2.54, 0.565, 12.662], [12.297, 10.043, 3.72], [8.958, 10.327, 1.67], [2.496, 1.626, 2.974]], "Te": [[14.516, 2.142, 14.098], [11.97, 0.309, 2.121], [1.947, 4.213, 7.833], [2.019, 11.387, 3.887], [6.951, 12.363, 0.701], [14.157, 3.453, 10.266], [0.346, 0.977, 10.248], [8.748, 14.601, 2.818], [1.076, 14.647, 1.68], [13.555, 11.745, 1.789], [3.7, 3.817, 5.674], [12.837, 5.308, 2.352], [2.893, 5.691, 1.926], [3.592, 8.111, 5.482], [3.564, 14.019, 10.537], [11.169, 6.386, 5.903], [3.685, 13.906, 5.875], [10.802, 11.444, 14.272], [11.302, 8.172, 1.785], [8.182, 8.103, 6.055], [4.33, 2.711, 10.98], [3.705, 2.592, 0.574], [8.771, 1.894, 11.082], [8.487, 4.958, 11.182], [8.851, 5.863, 2.359], [7.674, 2.004, 2.014], [7.647, 14.371, 11.324], [6.15, 11.256, 4.634], [11.815, 14.135, 9.585], [8.541, 8.748, 10.663], [5.873, 1.128, 7.72], [10.759, 11.546, 9.82], [7.499, 3.597, 5.313], [13.307, 5.876, 14.288], [12.086, 2.327, 8.601], [4.687, 6.751, 11.506], [13.931, 8.276, 8.239], [6.526, 12.195, 9.173], [13.793, 5.684, 6.671], [11.397, 8.995, 6.99], [10.323, 3.157, 5.311], [12.805, 15.08, 4.767], [6.313, 4.108, 13.548], [4.06, 9.693, 1.388], [1.212, 0.022, 5.908], [14.752, 3.347, 3.093], [2.465, 11.561, 14.957], [9.988, 5.843, 13.324], [14.163, 10.853, 10.124], [10.448, 14.931, 14.342], [10.555, 3.24, 14.214], [4.809, 0.131, 3.625], [2.368, 11.653, 7.959], [6.837, 9.01, 3.205], [7.591, 14.811, 5.395], [1.486, 4.562, 12.111], [4.964, 10.902, 12.419], [11.885, 9.211, 12.984], [5.303, 9.702, 8.469], [1.017, 13.132, 12.709], [13.408, 2.584, 6.089], [13.647, 11.776, 6.154], [9.932, 11.735, 3.921], [0.998, 8.868, 13.219], [7.715, 8.248, 14.435], [1.705, 7.686, 9.301], [13.097, 6.513, 11.409], [14.722, 8.065, 3.916], [4.653, 0.185, 14.585], [10.161, 5.483, 8.89], [13.532, 13.536, 13.604], [3.794, 7.158, 14.104], [5.936, 5.391, 2.404], [5.952, 5.695, 8.47], [9.649, 14.594, 7.302], [8.511, 11.346, 12.756]]}}, "structure_relaxed_by_dft": {"cubic_cell_side_angstrom": 15.314, "positions_angstrom": {"Ge": [[0.755, 4.408, 14.901], [5.674, 0.575, 10.262], [8.264, 7.294, 8.725], [13.688, 8.638, 15.279], [5.897, 9.198, 11.113], [5.898, 12.77, 2.472], [0.446, 6.951, 11.737], [6.089, 6.306, 15.267], [15.255, 13.573, 4.121], [14.455, 1.378, 1.393], [6.069, 10.289, 14.841]], "Sb": [[7.683, 3.354, 8.222], [15.055, 13.185, 8.48], [10.304, 3.397, 2.359], [12.53, 0.138, 12.399], [8.921, 11.881, 7.761], [2.015, 6.059, 4.631], [0.736, 10.207, 1.811], [5.859, 6.416, 5.898], [2.624, 1.588, 8.895], [8.164, 1.936, 14.127], [1.647, 10.331, 10.853], [0.731, 10.044, 6.043], [2.725, 0.569, 12.844], [12.569, 10.059, 3.825], [9.349, 10.323, 1.587], [2.575, 1.488, 2.943]], "Te": [[14.603, 2.18, 14.267], [12.129, 0.365, 2.097], [1.585, 4.044, 7.862], [2.084, 11.654, 3.912], [7.535, 12.47, 0.103], [14.286, 3.392, 10.071], [0.327, 1.0, 10.505], [8.895, 14.714, 2.802], [1.008, 14.819, 1.668], [13.746, 11.858, 1.831], [3.627, 3.979, 5.874], [13.287, 5.438, 2.386], [2.902, 5.827, 1.982], [3.555, 8.213, 5.658], [3.64, 14.257, 10.653], [11.111, 6.346, 6.198], [3.591, 13.871, 6.193], [11.211, 11.481, 14.61], [11.504, 8.186, 1.869], [8.144, 8.23, 6.291], [4.326, 2.728, 11.049], [3.858, 2.53, 0.6], [8.88, 2.115, 11.268], [8.592, 5.169, 11.592], [8.919, 5.854, 2.509], [7.809, 1.939, 2.058], [7.748, 14.745, 11.258], [6.569, 11.485, 4.737], [11.863, 14.199, 9.815], [8.512, 8.948, 10.765], [5.802, 1.237, 7.704], [10.713, 11.644, 9.968], [7.689, 3.885, 5.446], [13.621, 5.89, 14.749], [12.292, 2.281, 8.415], [4.558, 7.06, 11.83], [14.069, 8.451, 8.183], [6.406, 12.374, 9.063], [13.741, 5.714, 6.926], [11.498, 9.088, 6.87], [10.422, 3.211, 5.4], [13.037, 0.019, 4.742], [6.254, 4.135, 13.791], [4.328, 10.555, 1.566], [1.206, 15.26, 5.987], [15.161, 3.369, 3.015], [2.444, 11.795, 15.174], [9.983, 5.97, 13.856], [14.251, 10.911, 10.134], [10.651, 15.242, 14.485], [10.646, 3.28, 14.457], [4.75, 15.071, 3.707], [2.235, 11.922, 8.181], [6.958, 9.238, 3.202], [7.747, 15.063, 5.383], [1.475, 4.622, 12.257], [5.083, 11.173, 12.59], [12.195, 9.14, 13.072], [5.145, 9.907, 8.69], [1.032, 13.306, 12.496], [13.589, 2.669, 5.895], [13.804, 11.929, 6.187], [10.232, 11.9, 3.752], [0.968, 8.902, 13.375], [7.813, 8.212, 14.619], [1.542, 7.756, 9.451], [13.19, 6.552, 11.759], [14.952, 8.284, 4.056], [4.764, 0.141, 14.806], [10.193, 5.572, 9.176], [13.873, 13.344, 13.719], [3.802, 7.362, 14.492], [6.071, 5.54, 2.473], [5.995, 5.748, 8.768], [9.722, 14.544, 7.278], [8.979, 11.763, 12.965]]}}, "run_times": ["melt and quench on a learned NEP in LAMMPS, and an anneal on PET-MAD-S 1.6, 6 runs (97 to 103 atoms): 865 to 1,026 s each on 4 vCPUs (AMD EPYC).", "r²SCAN+rVV10 relaxation in VASP, 6 runs (97 to 103 atoms): 1,505 to 3,213 s each on 16 vCPUs (AMD EPYC, Intel Xeon).", "a step, with no result, 4 runs: 126 to 4,663 s each on 16 vCPUs (AMD EPYC, Intel Xeon).", "r²SCAN+rVV10 elastic constants in VASP, 6 runs (97 to 103 atoms): 1,128 to 1,558 s each on 16 vCPUs (AMD EPYC, Intel Xeon).", "HSE06 levels in VASP, 4 runs (97 to 103 atoms): 234 to 322 s each on 16 vCPUs (AMD EPYC, Intel Xeon).", "r²SCAN optical spectrum in VASP, 4 runs (97 to 103 atoms): 509 to 786 s each on 16 vCPUs (AMD EPYC, Intel Xeon)."]}